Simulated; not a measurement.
{"formula": "ErNi2P2", "space_group": "I4/mmm", "property": "orbital make-up of the electronic states", "method": {"name": "r²SCAN, with Löwdin's projections of the states", "program": "our DFT code", "known_error": "In our tests on 61 crystals, our DFT code and VASP agreed within 0.05 eV on a centre and 1 point on a share nine times in ten, but another choice of orbitals often changes a share by 10 to 60% of itself, and typically moves a centre by 0.1 eV, or by 0.3 for an early metal's d and 0.7 for a metal's p."}, "notes": ["Our DFT code projects the states on free atoms' orbitals, made orthogonal by Löwdin's method, and our own script averages over energy, so counts and shares are approximate.", "A shell's centre is the mean energy of the middle 80% of its filled states, over all its element's atoms, and its marks are the means around their 10% and 90% points. Its count includes its share of the bonds, so a formally empty shell has one too.", "Energies are from the Fermi level, and states are counted down to −12 eV, or −17 for Er 5d and P 3p. A shell may have gaps between its marks, so its centre is a mean and needn't be a level. Weight in a distant band can pull a mark far out, and the centre too.", "Densities of states are of both spins, and are converged to about 5%, except beside narrow peaks and in dips. Those at the Fermi level are averaged over about 0.1 eV, so beside a steep edge they take in its tail.", "The rest of the states lies in shells that aren't named, such as most elements' outer s, or in no orbital, as between the atoms. Most metals' empty p shells aren't projected on, so their neighbours' counts and shares take in part of that weight.", "The d shell of Er is wide enough to take in part of the neighbours' states, so its weight in the filled states and at the Fermi level can be too high.", "The remaining notes are on the crystal's structure and ground state.", "Er is calculated as trivalent, with its 4f electrons held in the core, so their moment and levels are left out. Its PAW file is pslibrary's, regenerated with an added f projector that was set by agreement with VASP."], "structure": {"cell": {"a": 3.838, "c": 9.266}, "sites": [["Er", "2a", 0, 0, 0], ["Ni", "4d", 0, 0.5, 0.25], ["P", "4e", 0, 0, 0.3769]], "relaxed_in": "r²SCAN", "starting_structure": "a calculated one from the Materials Project"}, "values": {"filled_shells": {"Er 5d": {"electrons_per_atom": 2.4, "centre_eV": null, "lower_mark_eV": null, "upper_mark_eV": -0.7}, "Ni 3d": {"electrons_per_atom": 8.9, "centre_eV": -2.6, "lower_mark_eV": -4.8, "upper_mark_eV": -0.9}, "P 3p": {"electrons_per_atom": 3.7, "centre_eV": -5.49, "lower_mark_eV": -8.1, "upper_mark_eV": -2.1}}, "states_at_the_fermi_level_per_eV_per_atom": 0.29, "mean_states_per_eV_per_atom_in_ranges_from_the_fermi_level": {"−1.5 to 0 eV": 0.63, "−0.3 to 0 eV": 0.35, "0 to 0.3 eV": 0.24, "0 to 1.5 eV": 0.31}, "shares_at_the_fermi_level_percent": {"Ni 3d": 48, "P 3p": 24, "Er 5d": 19, "the rest": 9}, "states_at_the_fermi_level_per_eV_per_atom_of_its_element": {"Er 5d": 0.27, "Ni 3d": 0.34, "P 3p": 0.17}}, "ground_state": {"method": "r²SCAN", "program": "our DFT code", "energy_above_hull_meV_per_atom": 0, "magnetic_order_without_4f_moments": "none"}, "notes_on_the_results": {"notes": ["Part of Er 5d lies far down, among the s bands, which pull its lower mark down to −11.2 eV, and can pull its centre too, which comes out at −4.00 eV, so neither is given as a value.", "Within 1.5 eV of the Fermi level the density of states, per eV and atom and averaged over about 0.1 eV, is highest (1.24) at −0.85 eV. It stays above half of that from −1.18 to −0.63 eV. Within 1.5 eV of the Fermi level it is lowest (0.18) at +0.65 eV."]}, "run_times": {"this_property": ["Our DFT code, r²SCAN single point with density of states (5 atoms, 10×10×10 k-mesh, 19×19×19 k-mesh for the density of states): 27 s on 4 vCPUs (AMD EPYC)."]}}